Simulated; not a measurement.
{"molecule": "Hf(NEtMe)3", "what": "How tris(ethylmethylamido)hafnium ionises, takes up an electron and breaks into ions, in the gas", "formula": "C9H24HfN3", "ligands": {"NEtMe": "ethylmethylamido"}, "about": "Each species is calculated as one molecule in vacuum, in its lowest form found. Molecules are chosen to fill series, and some have never been made.", "series": ["The ions of M(NEtMe)3, in the gas", "The ions of HfX3, in the gas", "The ions of HfCl₃₋ₙ(NEtMe)ₙ, in the gas", "The ions of Hf(NMe2)₃₋ₙ(NEtMe)ₙ, in the gas", "The ions of Hf(NEtMe)ₙ, in the gas", "Ions by the loss of NEtMe from M(NEtMe)3, in the gas", "Ions by the loss of X from HfX3, in the gas", "Ions by the loss of NEtMe from Hf(NEtMe)ₙ, in the gas"], "method": {"program": "PySCF 2.15.1, with density fitting. Our own code converges most of its orbitals, by direct minimisation, moves the atoms, and does some of its sums in a faster order.", "structures": "Relaxed in ωB97X-D3(BJ) and def2-TZVP (def2-SVP on C and H past 12 atoms), with core potentials beyond Kr, and with diffuse s and p functions for an anion. Differences of its forces gave the harmonic vibrations. Hirshfeld's charges and spins rest on spherical, spin-restricted Hartree–Fock atoms in their ground configurations, with fractional fillings.", "search": "A neutral's shapes, conformers and spins were searched with the learned potential OrbMol-v2, and then with DFT. Each ion was relaxed in its likely spins, first in def2-SVP, from the neutral's structure, from forms that the potential proposed and, with up to 8 atoms, from stretched and bent ones. It's the lowest form that any start reached, even if its bonds changed. Other isomers weren't searched for, and may lie lower.", "energies": "Differences of single points on those structures, with all electrons and scalar relativity (X2C), in x2c-TZVPPall with diffuse s, p and d functions (on H, x2c-TZVPall with a diffuse s). Each electronic state is the lowest found in ωB97X-D3(BJ), and the other methods start from it. Open shells are unrestricted, and so is a singlet where that was found to lower it. The main method is ωB97M-V, whose VV10 term is added after convergence, and B2GP-PLYP is a double hybrid. Each species has the spin that is lowest in ωB97M-V, unless all three other functionals put another lower. PBE0, and r²SCAN more so, tend to spread a hole or an extra electron too widely, which makes such ions too stable. An anion counts only if it holds its electron, in ωB97M-V and at its own structure, since the energy of one that doesn't depends on the basis.", "shared_terms": "Every method's value includes the same spin–orbit shift, from two-component X2C with Boettger's screening, in a split-valence basis, with 30% exact and 70% non-collinear Slater exchange, whose spin part is scaled where a transition metal's spin would otherwise change. In tests that scaling itself lowered a state by up to 0.14 eV (2% of an ionisation energy), and which states had it isn't recorded. The shift can also miss much of a degenerate level's lowering, which matters most in small radicals of heavy metals. Adiabatic values and thresholds are for 0 K, with the same unscaled zero-point energies. Vertical ones have none. An affinity is positive where the anion lies below the neutral.", "neutrals_whose_search_was_refined_in_PBE0-D3(BJ)_in_dft": ["Hf(NEtMe)3", "NEtMe"]}, "checks_against_measurements": ["On 24 measured vertical ionisation energies of transition metals' compounds (d⁰ and d¹⁰ halides and oxides, metallocenes and two carbonyls), ωB97M-V is off by a mean of 0.22 eV (2.3%), which passes the limit of 5% that was set beforehand, as do its trends. It had no case like this one, so this counts as unchecked.", "On 23 measured adiabatic ionisation energies of transition metals' compounds (small oxides, carbonyls, Cp compounds and three monofluorides), ωB97M-V is off by a mean of 0.22 eV (2.9%), which passes the limit of 5% that was set beforehand, as do its trends. It had no case like this one, so this counts as unchecked.", "On 36 measured adiabatic electron affinities of transition metals' compounds (mostly oxides and carbonyls, with only two halides), ωB97M-V is off by a mean of 0.20 eV (9.8%), which passes the limit of 12% that was set beforehand, as do its trends. It had no case like this one, so this counts as unchecked.", "On 14 measured vertical detachment energies (two thirds of them of metal halides' closed-shell anions), ωB97M-V is off by a mean of 0.13 eV (2.7%), but that is too few to judge. It gave no value for 1 more. Its mean signed error is -2.0%, and its largest is 0.22 eV. Its differences between related molecules are 17% off, and 5 of the 5 that are clearly not zero have the right sign. The other methods' mean errors are PBE0-D3(BJ) 11.1% on 14, r²SCAN-D4 15.0% on 14, B2GP-PLYP-D3(BJ) 5.4% on 14, CCSD(T) 1.2% on 14.", "On 16 measured thresholds of dissociative ionisation (of halomethanes, three hydrides and three carbonyls), ωB97M-V is off by a mean of 0.25 eV (2.1%), which passes the limit of 3% that was set beforehand, as do its trends. It had no case like this one, so this counts as unchecked.", "Vertical affinities and the other thresholds have no check of their own."], "check_of_the_search": "120 of these molecules, of up to 25 atoms, were drawn at random and calculated again from other starts, with twice the search. Of 63 main-group ones, 59 kept their ionisation energies and adiabatic affinity within 0.05 eV (about 0.5% of an ionisation energy), and in 1 a value changed by over 0.2 eV or only one search found the ion. Of 57 with a transition metal, 54 kept their ionisation energies and adiabatic affinity within 0.05 eV (about 0.5% of an ionisation energy), and in none a value changed by over 0.2 eV or only one search found the ion.", "check_in_a_second_code": "Psi4 1.11 repeated ωB97M-V's single points for 56 small molecules drawn at random, from its own first guess and with no search for the electronic state. Of 99 adiabatic ionisation energies and affinities, 88 agree within 0.02 eV (about 0.2% of an ionisation energy, or 1% of an affinity), and 9 differ by over 0.1 eV. In 8 of those Psi4's total energies are the higher, as they would be if it stopped in a higher state. The median difference is 0.3 meV. ", "doubts": ["Some of these results are doubtful; see the notes after them."], "ionisation": {"vertical_ionisation_energy": {"eV": {"ωB97M-V": 5.3, "PBE0-D3(BJ)": 5.31, "r²SCAN-D4": 5.33, "B2GP-PLYP-D3(BJ)": 5.22}, "agreement": "They agree on its sign, and span 0.11 eV (2% of ωB97M-V's).", "of_which_eV": {"spin–orbit": 0.01}}, "adiabatic_ionisation_energy": {"the_ion_is": "rearranged", "eV": {"ωB97M-V": 4.81, "PBE0-D3(BJ)": 4.81, "r²SCAN-D4": 4.82, "B2GP-PLYP-D3(BJ)": 4.74}, "agreement": "They agree on its sign, and span 0.08 eV (2% of ωB97M-V's).", "of_which_eV": {"zero-point": 0.05, "spin–orbit": -0.03}}, "the_ion's_relaxation_from_the_neutral's_structure_in_ωB97M-V_eV": -0.51, "the_orbital_that_is_emptied_in_ωB97M-V": {"percent_on": {"Hf 5d": 51, "Hf 6s": 32, "beyond the free atoms' filled and partly filled shells": 8}, "rms_radius_Å": 1.8, "without_that_electron_it_is_a": "singlet"}, "notes": ["Hf(NEtMe)3⁺ has 2 new Hf–C contacts at a bonding distance (2.69 Å).", "A spectrum is unlikely to show the adiabatic value, since that form is so unlike the neutral, and a barrier may lie between them.", "In the search's def2-SVP, the lowest form with the neutral's bonds is a triplet 2.5 eV higher, which may not be a minimum."]}, "attachment": {"adiabatic_electron_affinity": {"eV": {"ωB97M-V": 0.07, "PBE0-D3(BJ)": 0.03, "r²SCAN-D4": 0.03, "B2GP-PLYP-D3(BJ)": 0.14}, "agreement": "They leave its sign open, as one is within 0.05 eV of zero, and span 0.11 eV (157% of ωB97M-V's).", "of_which_eV": {"zero-point": 0.08, "spin–orbit": -0.03}}, "anion's_vertical_detachment_energy": {"eV": {"ωB97M-V": 0.17, "PBE0-D3(BJ)": 0.13, "r²SCAN-D4": 0.12, "B2GP-PLYP-D3(BJ)": 0.24}, "agreement": "They agree on its sign, and span 0.12 eV (71% of ωB97M-V's).", "of_which_eV": {"spin–orbit": 0.01}}, "the_extra_electron's_orbital_in_the_relaxed_anion_in_ωB97M-V": {"percent_on": {"Hf 5d": 50, "Hf 6s": 35, "beyond the free atoms' filled and partly filled shells": 7}, "rms_radius_Å": 2.5, "without_that_electron_it_is_a": "doublet"}, "notes": ["At the neutral's structure, Hf(NEtMe)3⁻ isn't bound in these calculations, so no vertical affinity is given."]}, "breaking": {"a_threshold_is": "The least energy that an electron has to bring, for two parts at rest in their lowest forms. An ion can appear later than that, since no barrier or rate of breaking is calculated, and attachment happens only at the molecule's resonances, which aren't calculated either. A negative threshold means that the step gives out energy. To break a bond into neutrals or an ion pair, an electron usually has to excite the molecule first, which can take several eV more than the energy given. Only the breaks that are listed were calculated, and another, such as one within a ligand or the loss of H2 or HX, may need less.", "breaks": [{"parts": [{"species": "Hf(NEtMe)2", "name": "bis(ethylmethylamido)hafnium", "spins": {"Hf(NEtMe)2": "singlet", "Hf(NEtMe)2⁺": "doublet", "Hf(NEtMe)2⁻": "doublet"}, "in_ωB97M-V_eV": {"adiabatic ionisation energy, to Hf(NEtMe)2⁺ (rearranged)": 5.32, "adiabatic electron affinity": 0.02}, "notes": ["Hf(NEtMe)2⁺ has 2 new Hf–C contacts at a bonding distance (2.64 Å).", "In the search's def2-SVP, the lowest form with the neutral's bonds is a doublet 0.4 eV higher, which may not be a minimum."]}, {"species": "NEtMe", "name": "ethylmethylaminyl radical", "spins": {"NEtMe": "doublet", "NEtMe⁺": "singlet", "NEtMe⁻": "singlet"}, "in_ωB97M-V_eV": {"adiabatic ionisation energy, to NEtMe⁺ (rearranged)": 5.19, "adiabatic electron affinity": 0.57}, "notes": ["NEtMe⁺ has 1 stretched or broken C–H bond (1.97 Å) and 1 new N–H contact at a bonding distance (1.02 Å).", "In the search's def2-SVP, the lowest form with the neutral's bonds is a triplet 3.6 eV higher, which may not be a minimum."]}], "thresholds": [{"bond dissociation energy at 0 K": "Hf(NEtMe)3 → Hf(NEtMe)2 + NEtMe", "eV": {"ωB97M-V": 3.77, "PBE0-D3(BJ)": 3.88, "r²SCAN-D4": 4.07, "B2GP-PLYP-D3(BJ)": 3.88}, "agreement": "They agree on its sign, and span 0.30 eV (8% of ωB97M-V's).", "of_which_eV": {"zero-point": -0.09, "spin–orbit": 0.07}}, {"dissociative ionisation": "e⁻ + Hf(NEtMe)3 → Hf(NEtMe)2⁺ (rearranged) + NEtMe + 2 e⁻", "eV": {"ωB97M-V": 9.09, "PBE0-D3(BJ)": 8.96, "r²SCAN-D4": 8.9, "B2GP-PLYP-D3(BJ)": 9.13}, "agreement": "They agree on its sign, and span 0.23 eV (3% of ωB97M-V's).", "of_which_eV": {"zero-point": -0.08, "spin–orbit": 0.04}, "dissociation_energy_of_Hf(NEtMe)3⁺_into_these_in_ωB97M-V_eV": 4.29}, {"dissociative ionisation": "e⁻ + Hf(NEtMe)3 → Hf(NEtMe)2 + NEtMe⁺ (rearranged) + 2 e⁻", "eV": {"ωB97M-V": 8.96, "PBE0-D3(BJ)": 9.16, "r²SCAN-D4": 9.44, "B2GP-PLYP-D3(BJ)": 9.05}, "agreement": "They agree on its sign, and span 0.48 eV (5% of ωB97M-V's).", "of_which_eV": {"zero-point": 0.04, "spin–orbit": 0.07}, "dissociation_energy_of_Hf(NEtMe)3⁺_into_these_in_ωB97M-V_eV": 4.16}, {"dissociative attachment": "e⁻ + Hf(NEtMe)3 → Hf(NEtMe)2⁻ + NEtMe", "eV": {"ωB97M-V": 3.76, "PBE0-D3(BJ)": 3.72, "r²SCAN-D4": 3.71, "B2GP-PLYP-D3(BJ)": 3.9}, "agreement": "They agree on its sign, and span 0.19 eV (5% of ωB97M-V's).", "of_which_eV": {"zero-point": -0.16, "spin–orbit": 0.01}, "dissociation_energy_of_Hf(NEtMe)3⁻_into_these_in_ωB97M-V_eV": 3.82}, {"dissociative attachment": "e⁻ + Hf(NEtMe)3 → Hf(NEtMe)2 + NEtMe⁻", "eV": {"ωB97M-V": 3.21, "PBE0-D3(BJ)": 3.39, "r²SCAN-D4": 3.57, "B2GP-PLYP-D3(BJ)": 3.31}, "agreement": "They agree on its sign, and span 0.36 eV (11% of ωB97M-V's).", "of_which_eV": {"zero-point": -0.17, "spin–orbit": 0.07}, "dissociation_energy_of_Hf(NEtMe)3⁻_into_these_in_ωB97M-V_eV": 3.28}, {"ion pair": "e⁻ + Hf(NEtMe)3 → Hf(NEtMe)2⁺ (rearranged) + NEtMe⁻ + e⁻", "eV": {"ωB97M-V": 8.53, "PBE0-D3(BJ)": 8.47, "r²SCAN-D4": 8.39, "B2GP-PLYP-D3(BJ)": 8.56}, "agreement": "They agree on its sign, and span 0.17 eV (2% of ωB97M-V's).", "of_which_eV": {"zero-point": -0.16, "spin–orbit": 0.04}}]}], "notes": ["In ωB97M-V the lowest dissociative ionisation here is e⁻ + Hf(NEtMe)3 → Hf(NEtMe)2 + NEtMe⁺ (rearranged) + 2 e⁻, at 8.96 eV. Another is lower in PBE0-D3(BJ) and r²SCAN-D4.", "In ωB97M-V the lowest dissociative attachment here is e⁻ + Hf(NEtMe)3 → Hf(NEtMe)2 + NEtMe⁻, at 3.21 eV. It's the lowest in the other methods too."]}, "structures": [{"species": "Hf(NEtMe)3", "spin": "doublet", "⟨S²⟩_in_ωB97M-V": 0.75, "in_ωB97X-D3(BJ)": {"parts": [{"part": "Hf", "count": 1, "Hirshfeld_charge_e": 0.46, "Hirshfeld_spin": 0.85}, {"part": "NEtMe", "count": 1, "distances_Å": {"Hf–N": 2.051}, "Hirshfeld_charge_e": -0.16, "Hirshfeld_spin": 0.05}, {"part": "NEtMe", "count": 2, "distances_Å": {"Hf–N": 2.033}, "Hirshfeld_charge_e": -0.15, "Hirshfeld_spin": 0.04}], "angles_degrees": {"N–Hf–N": [109, 113, 116]}, "zero_point_energy_eV": 9.016, "atoms_Å": "Hf 0.000 0.000 0.000; C -1.722 -0.589 2.579; C -2.657 0.077 1.575; N -2.003 0.324 0.303; C -2.897 0.930 -0.664; H -2.238 -0.796 3.528; H -1.346 -1.551 2.187; H -0.852 0.048 2.810; H -3.039 1.028 2.004; H -3.549 -0.566 1.425; H -3.297 1.898 -0.302; H -2.371 1.128 -1.611; H -3.766 0.280 -0.888; C 2.184 2.044 -1.925; C 1.299 1.138 -2.769; N 0.444 0.294 -1.962; C -0.417 -0.564 -2.760; H 2.857 1.453 -1.285; H 2.802 2.691 -2.566; H 1.578 2.686 -1.266; H 0.678 1.758 -3.449; H 1.934 0.513 -3.429; H 0.157 -1.273 -3.385; H -1.071 -1.180 -2.108; H -1.083 0.018 -3.428; C -0.039 2.946 1.901; C 1.247 2.151 2.090; N 1.273 0.964 1.266; C 2.538 0.255 1.303; H -0.162 3.242 0.846; H -0.923 2.353 2.183; H -0.031 3.859 2.516; H 2.115 2.796 1.840; H 1.368 1.886 3.162; H 3.385 0.893 0.980; H 2.513 -0.621 0.620; H 2.779 -0.145 2.307"}}, {"species": "Hf(NEtMe)3⁺", "spin": "singlet", "spins_relaxed": ["singlet", "triplet"], "starts_relaxed": {"by the learned potential": 52, "by DFT": 4}, "in_ωB97X-D3(BJ)": {"parts": [{"part": "Hf", "count": 1, "Hirshfeld_charge_e": 0.75}, {"part": "NEtMe", "count": 2, "distances_Å": {"Hf–N": 1.992}, "Hirshfeld_charge_e": 0.11}, {"part": "NEtMe", "count": 1, "distances_Å": {"Hf–N": 1.985}, "Hirshfeld_charge_e": 0.02}], "angles_degrees": {"N–Hf–N": [104, 107, 110]}, "zero_point_energy_eV": 9.065, "atoms_Å": "Hf 0.000 0.000 0.000; C -2.556 0.492 -0.665; C -2.364 1.487 0.488; N -0.970 1.473 0.925; C -0.617 2.516 1.870; H -2.437 -0.562 -0.341; H -3.564 0.546 -1.097; H -1.883 0.721 -1.526; H -2.639 2.496 0.133; H -3.055 1.230 1.311; H -0.831 3.519 1.460; H -1.180 2.410 2.814; H 0.456 2.459 2.105; C 3.024 -0.956 1.688; C 3.161 0.229 0.747; N 1.908 0.542 0.074; C 1.991 1.695 -0.819; H 2.264 -0.764 2.461; H 3.981 -1.156 2.192; H 2.735 -1.868 1.142; H 3.498 1.121 1.309; H 3.941 0.027 -0.010; H 2.725 1.543 -1.629; H 1.010 1.887 -1.318; H 2.239 2.628 -0.283; C 0.316 -2.381 -1.201; C 0.049 -2.809 0.249; N -0.267 -1.648 1.078; C -0.648 -1.962 2.442; H -0.560 -1.860 -1.653; H 1.233 -1.766 -1.306; H 0.478 -3.246 -1.858; H -0.799 -3.518 0.256; H 0.930 -3.354 0.635; H -0.902 -1.038 2.981; H -1.525 -2.634 2.468; H 0.177 -2.461 2.981"}}, {"species": "Hf(NEtMe)3⁻", "spin": "singlet", "spins_relaxed": ["singlet", "triplet"], "starts_relaxed": {"by the learned potential": 72, "by DFT": 6}, "in_ωB97X-D3(BJ)": {"parts": [{"part": "Hf", "count": 1, "Hirshfeld_charge_e": 0.18}, {"part": "NEtMe", "count": 3, "distances_Å": {"Hf–N": 2.075}, "Hirshfeld_charge_e": -0.39}], "angles_degrees": {"N–Hf–N": [112, 117, 126]}, "zero_point_energy_eV": 8.933, "atoms_Å": "Hf 0.000 0.000 0.000; C 0.024 0.229 3.492; C 0.039 1.606 2.839; N -0.091 1.520 1.409; C -0.178 2.819 0.778; H 0.186 0.300 4.582; H -0.944 -0.267 3.319; H 0.812 -0.412 3.062; H 0.980 2.134 3.119; H -0.785 2.219 3.270; H 0.733 3.438 0.950; H -1.052 3.405 1.132; H -0.302 2.714 -0.316; C -0.245 0.249 -4.112; C 0.488 -0.408 -2.937; N 0.826 0.480 -1.846; C 1.775 1.510 -2.172; H -0.505 -0.501 -4.881; H -1.173 0.721 -3.752; H 0.372 1.024 -4.597; H -0.170 -1.203 -2.536; H 1.401 -0.921 -3.323; H 2.089 2.034 -1.252; H 1.379 2.279 -2.870; H 2.699 1.097 -2.636; C 0.544 -3.963 -1.178; C 1.096 -2.861 -0.262; N 0.091 -2.046 0.388; C -0.692 -2.752 1.371; H 1.366 -4.498 -1.686; H -0.041 -4.708 -0.615; H -0.117 -3.530 -1.946; H 1.768 -3.331 0.491; H 1.746 -2.195 -0.860; H -0.056 -3.198 2.172; H -1.304 -3.573 0.945; H -1.404 -2.062 1.852"}}], "notes_on_the_results": {"doubts": ["Hf(NEtMe)3⁻ holds its electron so weakly that more diffuse functions might bind it markedly more."]}, "run_times": ["ωB97X-D3(BJ) relaxations of a neutral species, with its vibrations, and its single points in four functionals and with spin–orbit coupling, and its ions at that structure, its Hartree–Fock orbitals and its dipole in small fields, in PySCF, 2 runs (25 to 37 atoms): 1,938 to 8,587 s each on 16 vCPUs (AMD EPYC).", "search over the ions' shapes, conformers and spins, with the learned potential OrbMol-v2, 3 runs (12 to 37 atoms): 121 to 782 s each on 4 vCPUs (AMD EPYC).", "ωB97X-D3(BJ) relaxations of a cation, with its vibrations, and its single points in four functionals and with spin–orbit coupling, in PySCF, 2 runs (25 to 37 atoms): 1,353 to 4,383 s each on 16 vCPUs (AMD EPYC).", "ωB97X-D3(BJ) relaxations of an anion, with its vibrations, and its single points in four functionals and with spin–orbit coupling, in PySCF, 2 runs (25 to 37 atoms): 2,728 to 6,100 s each on 16 vCPUs (AMD EPYC).", "search over shapes, conformers and spins, with the learned potential OrbMol-v2 (25 atoms): 200 s on 4 vCPUs (AMD EPYC).", "ωB97X-D3(BJ) relaxations of a neutral species, with its vibrations, and its single points in four functionals and with spin–orbit coupling, and its ions at that structure, its Hartree–Fock orbitals and its dipole in small fields, in PySCF (12 atoms): 809 s on 4 vCPUs (AMD EPYC).", "ωB97X-D3(BJ) relaxations of a cation, with its vibrations, and its single points in four functionals and with spin–orbit coupling, in PySCF (12 atoms): 528 s on 4 vCPUs (AMD EPYC).", "ωB97X-D3(BJ) relaxations of an anion, with its vibrations, and its single points in four functionals and with spin–orbit coupling, in PySCF (12 atoms): 595 s on 4 vCPUs (AMD EPYC)."]}